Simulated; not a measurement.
{"formula": "ZnIn2SeS3", "space_group": "P1", "property": "Seebeck coefficient against doping and temperature", "of": {"carriers": "holes"}, "method": {"name": "Boltzmann equation at a constant relaxation time, on HSE06's bands with spin–orbit coupling, as our own script fitted them to its levels and r²SCAN's", "program": "The DFT code and BoltzTraP2 26.3.1", "known_error": "In our only tests with gaps over 1 eV in r²SCAN, on three oxides and TiCoSb, whose gaps reach 2.2 eV, it fell short of all 14 measured coefficients, typically by a third."}, "notes": ["BoltzTraP2 interpolated the bands from 570 k-points that symmetry leaves distinct, and misses further points near the edges by about 1 meV.", "Each mass is that of one parabolic band with as many holes and the same conductivity or Seebeck coefficient.", "The values without an axis are for grains of all orientations side by side. In so low a symmetry the axes are the conductivity's principal ones, which are found anew at each doping and temperature.", "While one sign of carrier conducts, the coefficient depends on how the relaxation time changes with energy, and not on its length. The second set of values has scattering in proportion to the density of states, which in doped crystals missed measurements by more, nearly always falling short, and sometimes had the wrong sign.", "Doping only moves the Fermi level in the static crystal's bands, which is crude at 10²¹ per cm³. Phonon drag and polarons are left out, and whether the crystal can be so doped or so heated isn't calculated.", "The remaining notes are on the crystal's structure and ground state.", "The gap in r²SCAN+rVV10 is typically 20 to 30% too narrow, by our tests."], "structure": {"cell": {"a": 5.517, "b": 5.527, "c": 6.79, "alpha": 113.39, "beta": 113.33, "gamma": 90.5}, "sites": [["Zn", "1a", 0, 0, 0], ["In", "1a", 0.5049, 0.492, 0.9967], ["In", "1a", 0.7464, 0.2371, 0.4915], ["Se", "1a", 0.1351, 0.6498, 0.7246], ["S", "1a", 0.3532, 0.3751, 0.2514], ["S", "1a", 0.6205, 0.0905, 0.744], ["S", "1a", 0.9047, 0.8644, 0.2512]], "relaxed_in": "r²SCAN+rVV10", "starting_structure": "a calculated one from the Open Quantum Materials Database"}, "values": {"net_doping_per_cm3": [1e+18, 1e+19, 1e+20, 1e+21], "seebeck_coefficient_microvolt_per_K": {"300 K": [477, 286, 132, 62], "600 K": [616, 420, 240, 117], "900 K": [703, 506, 315, 158]}, "seebeck_coefficient_with_scattering_by_density_of_states_microvolt_per_K": {"300 K": [392, 202, 59, 16], "600 K": [509, 313, 135, 37], "900 K": [585, 388, 200, 65]}, "seebeck_coefficient_by_axis_microvolt_per_K": {"best conducting": {"300 K": [471, 279, 122, 52], "600 K": [598, 401, 220, 102], "900 K": [680, 483, 293, 141]}, "second": {"300 K": [496, 305, 152, 68], "600 K": [644, 447, 264, 128], "900 K": [728, 530, 338, 171]}, "third": {"300 K": [495, 305, 161, 82], "600 K": [669, 473, 292, 146], "900 K": [756, 558, 365, 189]}}, "conductivity_over_relaxation_time_1e18_per_ohm_m_s": {"300 K": [0.045, 0.43, 3.7, 27], "600 K": [0.034, 0.34, 3.2, 26], "900 K": [0.029, 0.29, 2.8, 24]}, "conductivity_over_relaxation_time_by_axis_1e18_per_ohm_m_s": {"best conducting": {"300 K": [0.099, 0.96, 7.8, 45], "600 K": [0.069, 0.68, 6.2, 42], "900 K": [0.052, 0.52, 5.0, 38]}, "second": {"300 K": [0.023, 0.23, 2.2, 21], "600 K": [0.022, 0.22, 2.1, 20], "900 K": [0.021, 0.21, 2.0, 19]}, "third": {"300 K": [0.012, 0.12, 1.1, 14], "600 K": [0.012, 0.12, 1.2, 15], "900 K": [0.013, 0.13, 1.3, 14]}}, "fermi_level_below_the_valence_band_top_eV": {"300 K": [-0.08, -0.01, 0.07, 0.24], "600 K": [-0.23, -0.11, 0.03, 0.22], "900 K": [-0.41, -0.23, -0.05, 0.18]}, "conductivity_mass_in_electron_masses": {"300 K": [0.63, 0.65, 0.77, 1.1], "600 K": [0.82, 0.83, 0.89, 1.1], "900 K": [0.98, 0.98, 1.0, 1.2]}, "seebeck_mass_in_electron_masses": {"300 K": [0.88, 0.91, 1.1, 2.1], "600 K": [1.3, 1.3, 1.4, 2.2], "900 K": [1.7, 1.7, 1.8, 2.2]}, "highest_power_factor_over_relaxation_time_1e10_W_per_m_K2_s": {"300 K": 10, "600 K": 35, "900 K": 60}, "doping_at_that_power_factor_per_cm3": {"300 K": 1e+21, "600 K": 1e+21, "900 K": 1e+21}, "seebeck_coefficient_at_that_power_factor_microvolt_per_K": {"300 K": 62, "600 K": 117, "900 K": 158}, "with_a_coefficient_of_at_least_100_microvolt_per_K": {"highest_power_factor_over_relaxation_time_1e10_W_per_m_K2_s": {"300 K": 7.1}, "doping_at_that_power_factor_per_cm3": {"300 K": 2e+20}, "seebeck_coefficient_at_that_power_factor_microvolt_per_K": {"300 K": 100}}, "gap_of_these_bands_eV": 2.34}, "ground_state": {"method": "r²SCAN+rVV10", "program": "dft", "energy_above_hull_meV_per_atom": 25, "magnetic_order": "none"}, "notes_on_the_results": {"notes": ["The bands are r²SCAN's, corrected by a fit to HSE06's own levels at 57 k-points. Near the edges the fit misses a point that is left out of it by about 2 meV, on average.", "The bands have a gap of 2.34 eV, against a gap of 1.83 eV in r²SCAN with spin–orbit coupling.", "Within 0.3 eV of their top, the valence bands have maxima at Γ (one valley) and at Γ (one valley, 0.15 eV lower).", "The highest power factor is sought among the dopings of 10¹⁷ to 10²¹ per cm³ that give the coefficient the carriers' own sign, and leave the Fermi level within 0.5 eV of the gap. At 300, 600 and 900 K it is still rising at one of those limits. At 300 K its coefficient is under 100 μV/K in size, so the carriers' own conduction of heat would leave a poor thermoelectric."]}, "run_times": {"this_property": ["r²SCAN single point (7 atoms, 4×4×4 k-mesh): 14 s on 4 vCPUs (AMD EPYC).", "r²SCAN single point (7 atoms, 294 k-points): 11 s on 16 vCPUs (AMD EPYC).", "r²SCAN single point with band energies (7 atoms, 4×4×4 k-mesh, bands at 202 k-points): 12 s on 16 vCPUs (AMD EPYC).", "r²SCAN single point with band energies (7 atoms, 4×4×4 k-mesh, bands at 7 k-points): 14 s on 4 vCPUs (AMD EPYC).", "r²SCAN+SOC single point with band energies, 5 runs (7 atoms, 4×4×4 k-mesh): from 11 s (bands at 19 k-points) to 35 s (bands at 148 k-points) on 16 vCPUs (AMD EPYC), summing to 2.2 min.", "Gaussian-process model of a hybrid's correction to the bands, 3 runs: 3 s each on 4 vCPUs (AMD EPYC), summing to 9 s.", "HSE06+SOC single point with band energies, 2 runs (7 atoms, 36 k-points, light settings): 93 s (bands at 17 k-points) and 1.8 min (bands at 21 k-points) on 16 vCPUs (AMD EPYC).", "BoltzTraP2, band interpolation and Boltzmann transport (7 atoms, 10 bands, 570 irreducible k-points): 14 s on 4 vCPUs (AMD EPYC).", "BoltzTraP2, band interpolation and search for valleys (7 atoms, 10 bands, 570 irreducible k-points): 10 s on 4 vCPUs (AMD EPYC).", "Together these used 98 vCPU-minutes."]}}